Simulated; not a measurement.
{"formula": "Y3Ni7P4", "space_group": "C2/m", "property": "relaxed structure and formation energy", "method": {"name": "r²SCAN", "program": "dft", "known_error": "On magnetic metals in our tests, it missed measured formation enthalpies by 0.08 eV per atom and volumes by 2% on average. Its competing phases and elements may have used any of our builds. Put on one zero, their energies agreed within 0.13 meV per atom in nine of ten, but about one magnetic run in fifty ended in another state."}, "notes": ["A learned potential took the relaxation's first steps, and DFT finished it. No distortion of lower symmetry was looked for, except any that an order of spins or orbitals brings, so the crystal may be unstable against one.", "The hull is built from a list of measured and predicted phases of these elements, in the same method. Most of those were relaxed by a learned potential and then loosely by DFT, which in a few left the potential's cell as it was.", "In our tests the cohesive energies of 22 transition metals missed by 0.4 eV per atom on average, and a compound carries its elements' errors in proportion.", "The states at the Fermi level are averaged over about 0.1 eV.", "A label such as Y1 counts that element's sites, in the structure's order.", "The formation energy is relative to hcp Y (ferromagnetic in r²SCAN, unlike the real metal; the moments lower that metal by about 40 meV per Y atom), ferromagnetic fcc Ni and black P (measured enthalpies usually start from red P or else from white P, which lies higher).", "Our list of phases has no other structure of this formula, so none was compared."], "caution": "Some of these results are doubtful; see the notes after them.", "structure": {"cell": {"a": 14.489, "b": 3.78, "c": 8.885, "beta": 126.55}, "sites": [["Y", "2a", 0, 0, 0], ["Y", "4i", 0.3206, 0, 0.3237], ["Ni", "2c", 0, 0, 0.5], ["Ni", "4i", 0.1656, 0, 0.421], ["Ni", "4i", 0.3088, 0, 0.9784], ["Ni", "4i", 0.492, 0, 0.7172], ["P", "4i", 0.1089, 0, 0.8238], ["P", "4i", 0.339, 0, 0.7269]], "relaxed_in": "r²SCAN", "before_relaxation": {"source": "a calculated one from the Alexandria database", "space_group": "C2/m", "cell": {"a": 14.577, "b": 3.803, "c": 8.91, "beta": 126.38}, "sites": [["Y", "2a", 0, 0, 0], ["Y", "4i", 0.3201, 0, 0.3236], ["Ni", "2c", 0, 0, 0.5], ["Ni", "4i", 0.1629, 0, 0.4186], ["Ni", "4i", 0.3087, 0, 0.9765], ["Ni", "4i", 0.4927, 0, 0.718], ["P", "4i", 0.1092, 0, 0.8242], ["P", "4i", 0.3386, 0, 0.7266]]}}, "values": {"formation_energy_eV_per_atom": -0.932, "energy_above_hull_meV_per_atom": 74, "cohesive_energy_eV_per_atom": 5.11, "band_gap_eV": 0.0, "states_at_fermi_level_per_eV_per_atom": 0.55, "unenhanced_sommerfeld_coefficient_mJ_per_K2_per_mol_of_atoms": 1.29, "density_g_per_cm3": 6.81, "volume_Å3_per_atom": 13.96, "magnetic_order": "antiferromagnetic", "kind_of_order_is_decided_in_this_method": false, "net_moment_μB_per_formula_unit": 0.0, "dimensions_of_bonding": 3, "is_polar": false, "nearest_neighbours_Å": {"Ni–P": 2.27, "Y–P": 2.81}, "neighbours": {"Y1": "6 P (2 at 2.81 and 4 at 2.86 Å) and 10 Ni (2 at 3.01, 4 at 3.09 and 4 at 3.26 Å) [YP₆ octahedron, angles 83 to 97°]", "Y2": "4 P (2 at 2.81 and 2 at 2.82 Å) and 10 Ni at 2.82 to 2.97 Å [1 more P at 3.43 Å]", "Ni1": "2 P at 2.31 Å (180° apart), 6 Ni (4 at 2.75 and 2 at 2.87 Å) and 4 Y at 2.82 Å", "Ni2 and Ni4": "3 P at 2.27 to 2.36 Å, 5 Ni at 2.52 to 2.87 Å and 4 Y at 2.84 to 3.09 Å", "Ni3": "4 P (1 at 2.35, 2 at 2.36 and 1 at 2.52 Å), 3 Ni (1 at 2.52 and 2 at 2.72 Å) and 5 Y (2 at 2.88, 1 at 2.97 and 2 at 3.26 Å) [NiP₄ tetrahedron, angles 106 to 112°]", "P1": "6 Ni at 2.31 to 2.36 Å and 3 Y (1 at 2.81 and 2 at 2.82 Å)", "P2": "5 Ni at 2.27 to 2.52 Å and 4 Y (2 at 2.81 and 2 at 2.86 Å)"}, "shortest_distances_of_other_pairs_Å": {"Y–Y": 3.73}, "lowest_mixture_of_other_formulas": [{"formula": "Y2Ni7P4", "space_group": "Pmn2_1", "share_of_atoms": 0.464, "formation_energy_eV_per_atom": -0.935, "structure_is_by_analogy": true}, {"formula": "YNiP", "space_group": "P6_3/mmc", "share_of_atoms": 0.429, "formation_energy_eV_per_atom": -1.334, "structure_is_from": "the Materials Project"}, {"formula": "Ni", "share_of_atoms": 0.107}], "energy_above_that_mixture_meV_per_atom": 74}, "notes_on_the_results": {"notes": ["Through its 6 P, Y1 shares edges with 4 Y and 10 Ni, and corners with 8 Y (Y–P–Y 138 to 139°) and 12 Ni. Through its 4 P, Y2 shares edges with 3 Y and 5 Ni, and corners with 4 Y (Y–P–Y 138 to 139°) and 12 Ni. Through its 2 to 4 P, each Ni shares edges with 0 to 5 Y and 0 to 3 Ni, and corners with 3 to 8 Y and 8 to 13 Ni (Ni–P–Ni 71 to 151°).", "The magnetic order is undecided, since the lowest states are too close to rank with confidence. DFT often gives a metal weak moments that the real one lacks, so this one's may not be real."]}, "run_times": {"relaxation_and_ground_state": ["The learned potential PET-OMat, first guess at the structure, which DFT may not use (14 atoms): 9 s on 4 vCPUs (AMD EPYC).", "r²SCAN single point, 2 runs (14 atoms): 14 s (160 k-points, light settings) and 24 s (48 k-points, spin-polarised) on 4 vCPUs (Intel Xeon).", "r²SCAN single point, 18 runs (spin-polarised): from 12 s (14 atoms, 160 k-points, light settings) to 2.4 min (28 atoms, 96 k-points, light settings) on 16 vCPUs (Intel Xeon), summing to 17 min.", "r²SCAN relaxation, 2 runs (spin-polarised): 47 s (14 atoms, 240 k-points, 5 steps) and 3.4 min (28 atoms, 216 k-points, 4 steps) on 16 vCPUs (Intel Xeon).", "r²SCAN single point, 10 runs (spin-polarised, light settings): from 94 s to 5.6 min (both of those: 28 atoms, 80 k-points) on 16 vCPUs (Intel Xeon), summing to 36 min.", "r²SCAN single point with band energies (28 atoms, 216 k-points, bands at 180 k-points, spin-polarised): 4.8 min on 16 vCPUs (Intel Xeon).", "Together these used 17 vCPU-hours."]}}